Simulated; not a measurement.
{"formula": "KPBr4", "space_group": "P2_1/c", "property": "Bader charges", "method": {"name": "r²SCAN+rVV10, with Bader's analysis of the density", "program": "our DFT code", "known_error": "In our tests on over 100 crystals, our DFT code's and VASP's mean charges of an element differed by 0.01 e in the median, and by about 0.3 e at most, in perchlorates, where our DFT code's match a calculation with all the electrons."}, "notes": ["Sites are numbered by element in the order of the structure's list, and are given only where an element's atoms differ by 0.05 e or more.", "A Bader charge is not an oxidation state: in a salt it's usually smaller, and in an alloy it also counts how the atoms share the space.", "Our own script averages the atoms' charges, and gives any maximum of the density on a bond between two like atoms of a non-metal or metalloid to those atoms.", "The remaining notes are on the crystal's structure and ground state.", "The gap of a halide in r²SCAN+rVV10 is typically 25 to 35% too narrow, by our tests."], "caution": "The crystal's structure or ground state is in some doubt; see the notes after the results.", "values": {"mean_charges_e": {"K": 0.86, "P": 0.89, "Br": -0.44}, "charges_of_unlike_sites_e": {"Br1": -0.45, "Br2": -0.55, "Br3": -0.33, "Br4": -0.42}, "mean_basin_volumes_Å3": {"K": 22.3, "P": 17.7, "Br": 38.1}}, "structure": {"cell": {"a": 7.296, "b": 10.485, "c": 11.856, "beta": 119.38}, "sites": [["K", "4e", 0.208, 0.0588, 0.2469], ["P", "4e", 0.4122, 0.6922, 0.4386], ["Br", "4e", 0.1004, 0.6833, 0.8927], ["Br", "4e", 0.2356, 0.0396, 0.9834], ["Br", "4e", 0.2885, 0.6384, 0.2289], ["Br", "4e", 0.3831, 0.1321, 0.5608]], "relaxed_in": "r²SCAN+rVV10", "starting_structure": "a calculated one from the Alexandria database"}, "ground_state": {"method": "r²SCAN+rVV10", "program": "our DFT code", "energy_above_hull_meV_per_atom": 72, "magnetic_order": "none"}, "notes_on_the_results": {"notes": ["The basins leave out 3% of the cell, where the density is under 0.001 electrons per bohr³.", "The remaining notes are on the crystal's structure and ground state.", "The crystal's relaxation moved far from the starting structure."]}, "run_times": {"this_property": ["Our DFT code, r²SCAN+rVV10 single point with Bader charges (24 atoms, 48 k-points): 48 s on 16 vCPUs (Intel Xeon)."]}}